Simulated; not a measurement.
{"formula": "V7S8", "space_group": "P3_121", "property": "relaxed structure and formation energy", "method": {"name": "r²SCAN", "program": "dft", "known_error": "On compounds other than oxides and halides in our tests, it missed measured formation enthalpies by 0.06 eV per atom and volumes by 1.6% on average. Its competing phases and elements may have used any of our builds. Put on one zero, their energies agreed within 0.13 meV per atom in nine of ten, but about one magnetic run in fifty ended in another state."}, "notes": ["A learned potential took the relaxation's first steps, and DFT finished it. No distortion of lower symmetry was looked for, except any that an order of spins or orbitals brings, so the crystal may be unstable against one.", "The hull is built from a list of measured and predicted phases of these elements, in the same method. Most of those were relaxed by a learned potential and then loosely by DFT, which in a few left the potential's cell as it was.", "In our tests the cohesive energies of 22 transition metals missed by 0.4 eV per atom on average, and a compound carries its elements' errors in proportion.", "A label such as V1 counts that element's sites, in the structure's order.", "The formation energy is relative to bcc V and orthorhombic S₈.", "A non-collinear magnetic order, of which none was calculated, may be lower.", "r²SCAN can choose the wrong magnetic order, or give one to a crystal that really has none."], "caution": "Some of these results are doubtful; see the notes after them.", "structure": {"cell": {"a": 6.981, "c": 17.282}, "sites": [["V", "3a", 0.0212, 0, "1/3"], ["V", "3a", 0.4771, 0, "1/3"], ["V", "3b", 0.0065, 0, "5/6"], ["V", "6c", 0.0034, 0.5045, 0.836], ["V", "6c", 0.0052, 0.5137, 0.3283], ["S", "6c", 0.1665, 0.3343, 0.2518], ["S", "6c", 0.1686, 0.3359, 0.9198], ["S", "6c", 0.1659, 0.8323, 0.2452], ["S", "6c", 0.3324, 0.6627, 0.7487]], "relaxed_in": "r²SCAN", "before_relaxation": {"source": "a calculated one from the Alexandria database", "space_group": "P3_121", "cell": {"a": 6.556, "c": 17.676}, "sites": [["V", "3a", 0.0519, 0, "1/3"], ["V", "3a", 0.4502, 0, "1/3"], ["V", "3b", 0.0187, 0, "5/6"], ["V", "6c", 0.003, 0.5184, 0.8347], ["V", "6c", 0.018, 0.5399, 0.3304], ["S", "6c", 0.1573, 0.3354, 0.2526], ["S", "6c", 0.1644, 0.3361, 0.9226], ["S", "6c", 0.1656, 0.8275, 0.24], ["S", "6c", 0.3313, 0.6684, 0.7493]]}}, "values": {"formation_energy_eV_per_atom": -1.303, "energy_above_hull_meV_per_atom": 9, "cohesive_energy_eV_per_atom": 5.06, "band_gap_eV": 0.08, "gap_is_direct": false, "least_direct_gap_eV": 0.13, "density_g_per_cm3": 4.19, "volume_Å3_per_atom": 16.21, "magnetic_order": "ferrimagnetic", "kind_of_order_is_decided_in_this_method": false, "net_moment_μB_per_formula_unit": 1.0, "dimensions_of_bonding": 3, "is_polar": false, "nearest_neighbours_Å": {"V–S": 2.4}, "neighbours": {"V1 and V2": "6 S at 2.42 to 2.57 Å and 3 V at 2.89 to 3.18 Å [VS₆ octahedron, angles 84 to 98°]", "V3 and V4": "6 S at 2.45 to 2.52 Å and 2 V at 2.89 to 2.93 Å [VS₆ octahedron, angles 86 to 93°]", "V5": "6 S at 2.40 to 2.56 Å and 1 V at 2.92 Å [VS₆ octahedron, angles 87 to 94°]", "S1 and S3": "5 V at 2.40 to 2.48 Å", "S2": "6 V at 2.48 to 2.57 Å", "S4": "5 V (3 at 2.46, 1 at 2.48 and 1 at 2.50 Å)"}, "lowest_mixture_of_other_formulas": [{"formula": "VS", "space_group": "P6_3/mmc", "share_of_atoms": 0.533, "formation_energy_eV_per_atom": -1.319, "structure_is_from": "the Materials Project"}, {"formula": "V3S4", "space_group": "C2/m", "share_of_atoms": 0.467, "formation_energy_eV_per_atom": -1.304, "structure_is_from": "the Materials Project"}], "energy_above_that_mixture_meV_per_atom": 9}, "measured": ["Measured: density 4.545 g/cm³ (eliopoulosite, single crystal, from X-ray cell and empirical formula with minor Ni, Fe, Co, Mo, X-ray density).", "Measured: density 4.545 g/cm³ (eliopoulosite, single crystal, natural, about 6% Ni, Fe, Co, Mo for V, X-ray density)."], "notes_on_the_results": {"notes": ["Through their 6 S, V1 and V2 each share faces with 2 V, edges with 6 V, and corners with 8 V (V–S–V 128 to 132°). Through their 6 S, V3 and V4 each share faces with 2 V, edges with 4 V, and corners with 12 V (V–S–V 128 to 133°). Through its 6 S, V5 shares a face with 1 V, edges with 6 V, and corners with 10 V (V–S–V 129 to 133°).", "Another structure of this formula, one from the Materials Project in space group C2/m, lies 6 meV per atom above the crystal.", "The magnetic order is undecided, since the lowest states are too close to rank with confidence.", "In its magnetic order, a distortion strains the crystal by up to 0.4% and shifts atoms by up to 0.09 Å, which is averaged out in the structure that is given. Before that averaging, 1/3 of V2 has 6 S at 2.41 to 2.56 Å, 1/3 has 6 S at 2.42 to 2.55 Å and 1/3 has 6 S at 2.40 to 2.57 Å; 1/3 of V1 has 6 S at 2.40 to 2.57 Å, 1/3 has 6 S at 2.43 to 2.56 Å and 1/3 has 6 S at 2.43 to 2.60 Å; 1/3 of V3 has 6 S at 2.46 to 2.55 Å, 1/3 has 6 S at 2.45 to 2.54 Å and 1/3 has 6 S at 2.44 to 2.51 Å.", "The band gap is indirect, from L to Γ. Both edges of the gap belong to the majority spin. The least direct gap within one spin lies at Γ.", "Calculated moments can open a gap as narrow as this crystal's in one that is really a metal, as r²SCAN's do in TaSe₂, though a real gap may also be wider."]}, "run_times": {"relaxation_and_ground_state": ["The learned potential PET-OMat, first guess at the structure, which DFT may not use (45 atoms): 8 s on 4 vCPUs (Intel Xeon).", "r²SCAN single point (45 atoms, 36 k-points, spin-polarised): 10 s on one H100 GPU.", "r²SCAN single point (45 atoms, 72 k-points, spin-polarised, light settings): 4.4 min on 16 vCPUs (Intel Xeon).", "r²SCAN relaxation, 2 runs (spin-polarised): 2.6 min (90 atoms, 36 k-points, 6 steps) and 2.7 min (45 atoms, 72 k-points, 9 steps) on 16 vCPUs (AMD EPYC).", "r²SCAN relaxation (45 atoms, 81 k-points, spin-polarised, 2 steps): 4 s on one H100 GPU.", "r²SCAN single point, 99 runs: from 9 s (45 atoms, 72 k-points, light settings) to 8.3 min (45 atoms, 140 k-points, spin-polarised) on 16 vCPUs, summing to 3.0 h.", "r²SCAN single point (45 atoms, 144 k-points, spin-polarised): 68 s on 16 vCPUs (AMD EPYC).", "r²SCAN relaxation, 10 runs (45 atoms, spin-polarised): from 59 s (81 k-points, 2 steps) to 15 min (81 k-points, 6 steps) on 16 vCPUs, summing to 54 min.", "r²SCAN single point with band energies, 2 runs (45 atoms, 140 k-points, spin-polarised): 4.4 min (bands at 166 k-points) and 6.0 min (bands at 23 k-points) on 16 vCPUs.", "Together these used 68 vCPU-hours and 15 s of an H100."]}}